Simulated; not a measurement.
{"formula": "CaPd4Bi", "space_group": "F-43m", "property": "orbital make-up of the electronic states", "method": {"name": "r²SCAN, with Löwdin's projections of the states", "program": "our DFT code", "known_error": "In our tests on 61 crystals, our DFT code and VASP agreed within 0.05 eV on a centre and 1 point on a share nine times in ten, but another choice of orbitals often changes a share by 10 to 60% of itself, and typically moves a centre by 0.1 eV, or by 0.3 for an early metal's d and 0.7 for a metal's p."}, "notes": ["Our DFT code projects the states on free atoms' orbitals, made orthogonal by Löwdin's method, and our own script averages over energy, so counts and shares are approximate.", "A shell's centre is the mean energy of the middle 80% of its filled states, over all its element's atoms, and its marks are the means around their 10% and 90% points. Its count includes its share of the bonds, so a formally empty shell has one too.", "Energies are from the Fermi level, and states are counted down to −12 eV, or −17 for Bi 6s and Bi 6p. A shell may have gaps between its marks, so its centre is a mean and needn't be a level. Weight in a distant band can pull a mark far out, and the centre too.", "Densities of states are of both spins, and are converged to about 5%, except beside narrow peaks and in dips. Those at the Fermi level are averaged over about 0.1 eV, so beside a steep edge they take in its tail.", "The rest of the states lies in shells that aren't named, such as most elements' outer s, or in no orbital, as between the atoms. Most metals' empty p shells aren't projected on, so their neighbours' counts and shares take in part of that weight.", "The empty d shell of Ca is projected on for the shares, and not for the counts.", "The d shell of Ca is wide enough to take in part of the neighbours' states, so its weight at the Fermi level can be too high.", "These states are calculated without spin–orbit coupling, which would split Bi 6p."], "structure": {"cell": {"a": 7.652}, "sites": [["Ca", "4a", 0, 0, 0], ["Pd", "16e", 0.6248, 0.6248, 0.6248], ["Bi", "4c", 0.25, 0.25, 0.25]], "relaxed_in": "r²SCAN", "starting_structure": "a calculated one from the Alexandria database"}, "values": {"filled_shells": {"Pd 4d": {"electrons_per_atom": 9.4, "centre_eV": -2.81, "lower_mark_eV": -4.5, "upper_mark_eV": -1.2}, "Bi 6s": {"electrons_per_atom": 1.9, "centre_eV": -11.13, "lower_mark_eV": -11.8, "upper_mark_eV": -3.9}, "Bi 6p": {"electrons_per_atom": 3.3, "centre_eV": -3.61, "lower_mark_eV": -5.3, "upper_mark_eV": -0.5}}, "states_at_the_fermi_level_per_eV_per_atom": 0.82, "mean_states_per_eV_per_atom_in_ranges_from_the_fermi_level": {"−1.5 to 0 eV": 0.82, "−0.3 to 0 eV": 0.62, "0 to 0.3 eV": 0.86, "0 to 1.5 eV": 0.44}, "shares_at_the_fermi_level_percent": {"Pd 4d": 59, "Bi 6p": 21, "Ca 3d": 5, "Bi 6s": 1, "the rest": 15}, "states_at_the_fermi_level_per_eV_per_atom_of_its_element": {"Ca 3d": 0.24, "Pd 4d": 0.72, "Bi 6s": 0.042, "Bi 6p": 1.03}}, "ground_state": {"method": "r²SCAN", "program": "our DFT code", "energy_above_hull_meV_per_atom": 73, "magnetic_order": "none"}, "notes_on_the_results": {"notes": ["Within 1.5 eV of the Fermi level the density of states, per eV and atom and averaged over about 0.1 eV, is highest (2.06) at the lower end of that range. Unaveraged, it is under 0.002, as in a gap or a very light band, from about +0.71 to +0.96 eV."]}, "run_times": {"this_property": ["Our DFT code, r²SCAN single point with density of states, 2 runs (6 atoms, 8×8×8 k-mesh, 15×15×15 k-mesh for the density of states): 35 to 37 s each on 4 vCPUs (AMD EPYC).", "Of these, the runs added for the analysis of the shells (methods run: r²SCAN) used 2.3 vCPU-minutes.", "Of these, the runs added for the analysis of the Fermi level (methods run: r²SCAN) used 2.5 vCPU-minutes.", "A calculation may also rest on runs that weren't added for it."]}}